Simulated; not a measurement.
{"series": "Mn in place of Ti at the grain boundaries of TiSi2 (C54)", "what_changes": "the boundary", "about": "These values are gathered from the members' own records, and the series may have further members that aren't given here. A pair of members is compared in the methods that have both. The methods disagree on it if two put it in opposite orders, each by more than any stated margin, and it's otherwise too close to tell if one is within that margin. Signs are counted likewise. A percentage is null where the mean size is within the margin. Agreement between methods doesn't show that they're right.", "quantities": [{"quantity": "segregation energy, in eV: the guest's lowest form at the boundary less its lowest in the bulk, so negative where it's bound", "methods_and_checks": ["r²SCAN relaxations, from a learned potential's search, with the other methods as single points on those structures, scaled to their own lattices. They're at 0 K, with one guest in a small periodic cell. A guest is kept to its named sort of site, in the bulk too, though it may prefer another. In our tests on 6 cases in conducting compounds, twice the area moved the lowest segregation energy by 0.03 eV on average (3% of the mean size, and at most 0.05 eV), and the change in the work of separation by 0.02 eV on average (2% of the mean size, and at most 0.03 eV). Harder searches on other potentials found a form over 0.05 eV lower, in the bulk or at the boundary, in 1 of 20 random cases, and on the faces in 1 of 20. The wider cells were of NiAl, RuAl and TiN, the searches were in those, ZrN and TaN, and neither had a silicide or an antisite. Too few measurements could be compared to pass or fail our segregation energies in conducting compounds. Against the only one, a loosely measured free energy in NiAl, r²SCAN bound the guest too strongly, by 438% of the measured size."], "members": [{"member": "(011) twin boundary", "r²SCAN": 0.03, "PBEsol": -0.02, "RPBE": 0.0}, {"member": "(101) twin boundary", "r²SCAN": -0.06, "PBEsol": -0.13, "RPBE": -0.1}, {"member": "(131) twin boundary", "r²SCAN": -0.3, "PBEsol": -0.33, "RPBE": -0.33}, {"member": "(113) twin boundary", "r²SCAN": -0.98, "PBEsol": -1.02, "RPBE": -0.98}], "agreement": {"margin": 0.05, "PBEsol against r²SCAN": {"on_each_member's_sign": {"agree": 3, "disagree": 0, "too_close_to_tell": 1}, "on_each_pair's_order": {"agree": 6, "disagree": 0}, "mean_difference": -0.0475, "mean_absolute_difference_as_percent_of_the_mean_size": 13.9, "mean_absolute_difference_in_changes_between_members_as_percent_of_their_mean_size": 4.0}, "RPBE against r²SCAN": {"on_each_member's_sign": {"agree": 3, "disagree": 0, "too_close_to_tell": 1}, "on_each_pair's_order": {"agree": 6, "disagree": 0}, "mean_difference": -0.025, "mean_absolute_difference_as_percent_of_the_mean_size": 7.3, "mean_absolute_difference_in_changes_between_members_as_percent_of_their_mean_size": 3.7}}}, {"quantity": "change in the ideal work of separation, in eV for each guest, when the boundary is parted into two free faces, with the guest in its lowest form on or just under either face", "methods_and_checks": ["r²SCAN relaxations, from a learned potential's search, with the other methods as single points on those structures, scaled to their own lattices. They're at 0 K, with one guest in a small periodic cell. A guest is kept to its named sort of site, in the bulk too, though it may prefer another. In our tests on 6 cases in conducting compounds, twice the area moved the lowest segregation energy by 0.03 eV on average (3% of the mean size, and at most 0.05 eV), and the change in the work of separation by 0.02 eV on average (2% of the mean size, and at most 0.03 eV). Harder searches on other potentials found a form over 0.05 eV lower, in the bulk or at the boundary, in 1 of 20 random cases, and on the faces in 1 of 20. The wider cells were of NiAl, RuAl and TiN, the searches were in those, ZrN and TaN, and neither had a silicide or an antisite. Too few measurements could be compared to pass or fail our changes to cohesion in conducting compounds. r²SCAN had the right sign for 0 of 2 guests that mechanical tests find to strengthen NiAl's boundaries, or for 2 of 2 with the guest left where the cut finds it. No other compound was checked."], "members": [{"member": "(011) twin boundary", "r²SCAN": -0.89, "PBEsol": -0.63, "RPBE": -0.69}, {"member": "(101) twin boundary", "note": "The host's moves on the faces count from a stored cell, which moves by up to 0.6 Å with no guest. In r²SCAN, on the faces, the cell without the guest is magnetic, which may be an artefact.", "r²SCAN": -0.8, "PBEsol": -0.64, "RPBE": -0.69}, {"member": "(131) twin boundary", "r²SCAN": -0.71, "PBEsol": -0.27, "RPBE": -0.35}, {"member": "(113) twin boundary", "note": "So its faces are metastable, and the value of a guest that disturbs them is unsure by up to about 0.5 eV. ", "r²SCAN": -0.2, "PBEsol": 0.47, "RPBE": 0.16}], "agreement": {"margin": 0.05, "PBEsol against r²SCAN": {"on_each_member's_sign": {"agree": 3, "disagree": 1}, "on_each_pair's_order": {"agree": 5, "disagree": 0, "too_close_to_tell": 1}, "mean_difference": 0.382, "mean_absolute_difference_as_percent_of_the_mean_size": 58.8, "mean_absolute_difference_in_changes_between_members_as_percent_of_their_mean_size": 79.2}, "RPBE against r²SCAN": {"on_each_member's_sign": {"agree": 3, "disagree": 1}, "on_each_pair's_order": {"agree": 5, "disagree": 0, "too_close_to_tell": 1}, "mean_difference": 0.258, "mean_absolute_difference_as_percent_of_the_mean_size": 39.6, "mean_absolute_difference_in_changes_between_members_as_percent_of_their_mean_size": 42.1}}}]}